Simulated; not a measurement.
{"formula": "VRuRhPt", "space_group": "Pmmm", "property": "plasma frequency and Fermi velocity", "method": {"name": "r²SCAN", "program": "The DFT code and BoltzTraP2 26.3.1", "known_error": "In our tests on 28 metals, its plasma frequencies missed the measured ones by 13% in the median and were mostly too high, most of all in the magnets Fe and FeSn, at 1.7 and 2.6 times the measured."}, "notes": ["BoltzTraP2 interpolated the bands from 588 irreducible k-points. The sums over the Fermi surface are at 300 K, without spin–orbit coupling. The plasma frequency is Drude's, unscreened. All electrons are taken to have one mean free path λ, which isn't calculated. Correlations that make electrons heavier are left out."], "values": {"plasma_frequency_eV": 5.52, "rms_fermi_velocity_1e5_m_per_s": 5.89, "resistivity_times_mean_free_path_1e-16_ohm_m2": 10.0, "lowest_plasma_frequency_eV": 5.09, "highest_plasma_frequency_eV": 6.12, "resistivity_times_mean_free_path_along_best_axis_1e-16_ohm_m2": 8.22, "resistivity_times_mean_free_path_along_worst_axis_1e-16_ohm_m2": 11.7}, "structure": {"cell": {"a": 3.751, "b": 3.779, "c": 3.881}, "sites": [["V", "1a", 0, 0, 0], ["Ru", "1f", 0.5, 0.5, 0], ["Rh", "1d", 0.5, 0, 0.5], ["Pt", "1g", 0, 0.5, 0.5]], "relaxed_in": "r²SCAN", "starting_structure": "a calculated one from the Alexandria database"}, "ground_state": {"method": "r²SCAN", "program": "dft", "energy_above_hull_meV_per_atom": 4, "magnetic_order": "none"}, "notes_on_the_results": {"notes": ["The plasma frequency is 6.12 eV along c, 5.31 along b and 5.09 along a, with a root mean square of 5.52. On their own k-mesh, these sums have 0.46 states per eV and atom at the Fermi level.", "The resistivity times λ is 8.22 × 10⁻¹⁶ Ω m² along c, 10.9 along b and 11.7 along a, with a harmonic mean of 10.0."]}, "run_times": {"this_property": ["r²SCAN single point with band energies, 3 runs (4 atoms, 810 k-points): from 10 s (bands at 225 k-points) to 15 s (bands at 588 k-points) on 4 vCPUs (AMD EPYC), summing to 39 s.", "BoltzTraP2, band interpolation and Boltzmann transport, 2 runs (4 atoms, 8 bands): 9 s (225 irreducible k-points) and 11 s (588 irreducible k-points) on 4 vCPUs (AMD EPYC).", "Together these used 3.9 vCPU-minutes."]}}